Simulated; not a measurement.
{"formula": "Y3CuGeS7", "space_group": "P6_3", "property": "point defect", "of": {"defect": "Y on Ge's site"}, "method": {"name": "r²SCAN supercell at one k-point, searched from several starting structures in PBEsol, corrected for its size, and set against HSE06's band edges", "program": "VASP 6.6.1, with our DFT code for the band edges and the permittivity, and pydefect 0.10.1 for the correction", "known_error": "This sort of defect wasn't checked systematically, but donors' levels deeper than 0.1 eV were 0.4 eV from measured ones on average, and anion vacancies' 0.6 eV, and localised holes were up to 0.8 eV too deep; formation energies were 0.5 eV off for Schottky and Frenkel pairs, nearly all in halides, and a like calculation of neutral oxygen vacancies was 0.8 eV off."}, "notes": ["Charges from +3 to −1 were calculated, in a supercell of 48 atoms whose images lie 9.8 Å apart. There, at one mean-value k-point, away from Γ, VASP relaxed 15 defect structures with PBEsol, and then, with r²SCAN, the best at each charge that the defect held. A relaxation stops, often at its first step in the second functional, once it is predicted to gain under 4 meV more in the first or 8 meV in the second, and that gain is counted. One that runs out of steps may have up to 50 meV left. The size correction (after Kumagai and Oba) uses a static permittivity of 14.6 to 16.4 by axis.", "Only the nearest neighbours are listed, so longer bonds may be left out. Where Y has a partly filled d shell, its levels are less sure, since r²SCAN misplaces such a shell. HSE06 often makes so wide a gap too narrow, by a few tenths of an eV or, in the widest, by over 2 eV, so levels may lie further from one edge or both than is given, and one just inside the true gap may be missed. The edges' error also passes into the formation energies of charged states, and of those with a shallow or localised carrier.", "The remaining notes are on the crystal's structure and ground state.", "r²SCAN puts Cu's and Ag's filled d levels too high, so such a compound's gap is typically 0.6 to 1.1 eV too narrow, and can close."], "caution": "Some of these results are doubtful; see the notes after them.", "structure": {"cell": {"a": 9.844, "c": 5.855}, "sites": [["Y", "6c", 0.1359, 0.3582, 0], ["Cu", "2a", 0, 0, 0.0673], ["Ge", "2b", "1/3", "2/3", 0.4185], ["S", "2b", "1/3", "2/3", 0.7929], ["S", "6c", 0.0987, 0.577, 0.2593], ["S", "6c", 0.1013, 0.2581, 0.5462]], "relaxed_in": "r²SCAN", "starting_structure": "a calculated one from the Materials Project"}, "values": {"host_band_gap_eV": 2.86, "stable_charges": [0, -1], "further_charges_may_be_stable": true, "transition_levels": [{"charges": "0/-1", "above_valence_band_eV": 0.4, "below_conduction_band_eV": 2.46, "kind": "hole localised at the defect"}], "formation_energy_with_fermi_level_at_valence_band_top_eV": {"+1": 3.67, "0": 2.94, "-1": 3.33}, "formation_energy_with_fermi_level_in_mid_gap_eV": 1.9, "growth_for_these_energies": {"favours_the_defect": "most", "chemical_potentials_from_elements_at_0_K_eV": {"Y": -6.02, "Ge": -1.36}, "in_equilibrium_with": ["elemental S", "solid Y₂S₃ (structure by analogy)", "solid Cu₃GeS₄ from Alexandria"]}, "opposite_growth": {"chemical_potentials_from_elements_at_0_K_eV": {"Y": -5.18, "Ge": 0.0}, "in_equilibrium_with": ["elemental Ge", "solid GeS₂ from the Materials Project", "solid Cu₅Ge₂S₇ (structure by analogy)"], "adds_to_formation_energy_eV": 0.52}, "unpaired_electrons": {"0": 1, "-1": 0}}, "ground_state": {"method": "r²SCAN", "program": "our DFT code", "energy_above_hull_meV_per_atom": 0, "magnetic_order": "none"}, "notes_on_the_results": {"notes": ["Aligned by the mean electrostatic potential, HSE06's valence-band top lies 0.52 eV below r²SCAN's, and its conduction-band bottom 0.19 eV above r²SCAN's, whose gap is 2.15 eV with the supercell's settings. Unless it is said below, a deep level stays put while those edges move, so its depth changes by that edge's shift.", "At the level (0/−1) the hole is localised on a single Cu (one with 3 S neighbours). Its energy is taken from the orbital that it empties, in the distorted cell with that orbital filled, since r²SCAN would spread it out, and moves with the valence-band top from r²SCAN to HSE06. In our tests holes that spread this far over their neighbours came out 0.2 to 0.3 eV too deep in a cell of the usual size. It isn't known whether the defect can turn positive, since no starting structure put a second hole into the first one's distortion.", "At a charge of −1, it has 4 S at 2.49 to 2.56 Å, where Ge had 4 S at 2.19 to 2.22 Å. At a charge of 0 the defect has the localised hole. 40% of its orbital is on one Cu, with 27% in all on three S nearby. The Cu's 3 bonds to S, of 2.21 Å, shorten by between 0.00 and 0.04 Å.", "At a charge of +1 it or the atoms near it can rearrange, but the best such structure that was found misses being stable by 0.74 eV where it comes nearest: it has 4 S at 2.55 to 2.68 Å, where Ge had 4 S at 2.19 to 2.22 Å, and lies 0.4 Å off the site, and one S atom has moved 1.7 Å off its site, and two S have formed a bond of 2.07 Å.", "The following capture's numbers are only for information, and aren't settled, since the carrier is loosely trapped, and in GaN such a one's emission came out 0.8 eV too low. At a charge of 0 the defect can capture an electron from the conduction-band bottom, which frees 2.46 eV. The atoms then move, by 2.3 amu^½ Å in mass-weighted distance, and give 0.30 eV to phonons, so the emission peaks at 2.17 eV. Of that relaxation, 0.13 eV is the correction for the cell's size, mostly for the ions' polarisation beyond it. The motion and its forces are only those within the cell. By the forces that set off that motion, the phonons' mean energy is 27 meV, and so the Huang–Rhys factor is 11. That makes the band 0.21 eV wide at half its height in the cold, and 0.30 eV at 300 K. The two states' parabolas cross 4.0 eV up, which is the classical barrier to capture without light. Any error in HSE06's gap passes into these energies."]}, "run_times": {"this_property": ["Our DFT code, r²SCAN single point (24 atoms, 36 k-points): 18 s on 4 vCPUs (AMD EPYC).", "Our DFT code, HSE06 single point with band energies (24 atoms, 36 k-points, bands at 3 k-points): 3.8 min on 16 vCPUs (AMD EPYC).", "Our DFT code, r²SCAN single point with band energies (24 atoms, 45 k-points, bands at 4 k-points): 28 s on 4 vCPUs (AMD EPYC).", "Our DFT code, r²SCAN DFPT Γ-point phonons, permittivity and Born charges with their ground state (24 atoms, 45 k-points, further k-points of its own for the field's response): 2.0 min on 16 vCPUs (AMD EPYC).", "pydefect, finite-size charge corrections, 20 runs: 2 to 3 s each on 4 vCPUs, summing to 46 s.", "Its runs, timed or not, include those on the perfect crystal, and any on an element, but not those behind its hull of competing phases."]}}